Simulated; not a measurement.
{"title": "A matched pair for the selective deposition of Ru: Ru(EtCp)₂, with CF₃C₂H₄SH as the inhibitor, on Cu(111) and on SiOCH", "precursor": "Ru(EtCp)₂ [bis(ethylcyclopentadienyl)ruthenium]", "inhibitor": "CF₃C₂H₄SH [3,3,3-trifluoropropanethiol]", "series": ["Selective deposition: Ru(EtCp)₂ [bis(ethylcyclopentadienyl)ruthenium], after each inhibitor, on two surfaces. The first is bare Cu(111), and the second is methylated amorphous SiO₂ (a model of SiOCH), with 2.8 Si–CH₃ and 1.4 OH per nm²"], "method": "Plane-wave PAW DFT, on periodic slabs. Learned potentials quenched any glass and proposed the poses and paths, and r²SCAN+rVV10 refined the lowest, so it gives the structures, bond lengths and charges. The other functionals' energies are single points on those structures, with hybrids only where the slab has a gap. A lower pose or path may exist, and only a few sorts of first reaction were searched. On a layer those were up to three sorts at what is left of the surface, and one attack on the inhibitor.", "known_errors": "Such calculations failed our test of whether they predict a measured selectivity. A kinetic rule, which we fixed beforehand, turned their energies into a call of growth on one surface, on the other, or with no selectivity. It was right for 22 of 50 published cases (44%), where always saying “no selectivity” is right for 25. Of the 25 selective cases it got 6 and had 3 backwards, and it called 9 of the other 25 selective. Where all the functionals agreed it was right for 19 of 38. On 24 further cases it got 11, as does that same guess. This tests the slabs, the energies and that rule together, and says nothing of any one energy's accuracy. The simpler comparisons of rates that are given here weren't tested themselves, and neither they nor the methods' agreement should be read as a forecast of whether or where a film grows. Each surface is one small, ideal patch, which is taken to stay as it is. A rate is that of the most reactive site that was found, however scarce, so a face with few such sites can seem as reactive as one with many. Steps, grain boundaries, dirt, later reactions, the precursor's decomposition in the gas and the growth of nuclei are left out, so a ratio of first steps' rates isn't a film's selectivity. This method's transition states missed our check against measurements: r²SCAN+rVV10 put 18 of 19, mostly of small molecules on silicon and metals, lower against the gas than experiments do, and was off by 0.38 eV on average (76% of their mean size, or 3.7 decades in a rate at 250 °C), and rev-vdW-DF2 by 0.30 eV (59%). A second check judged r²SCAN+rVV10's mean errors by pass marks that we fixed beforehand. Its measurements are mostly of small molecules, and its desorptions mostly of weakly bound ones, near 200 K. The 55 free-energy barriers to desorption from metals were 22% off, mostly too high, which passes, but is no better than guessing one value for all (rev-vdW-DF2 was 30% off, mostly too low, and misses). Without Au and Ag r²SCAN+rVV10's error is 32%, which would miss. The 31 on bare oxides and graphite were 18% off, which passes (rev-vdW-DF2 was 29% off, and misses). The 20 prefactors of desorption were 1.5 decades off, mostly too high, which only just passes, but is no better than guessing one value for all. The 16 free-energy barriers to a first reaction on metals were 26% off, mostly too low, which misses (rev-vdW-DF2 was 26% off, mostly too low, and misses). The 14 free-energy barriers to a layer's decomposition on metals were 51% off, mostly too high, which misses, and is no better than guessing one value for all (rev-vdW-DF2 was 50% off, and misses). The worst was four times too high, in a perfect layer that left its fragments no free site, and 3 more layers gave no value. The 10 chances that a precursor reacts at a collision were 4.2 decades off, too high in 8, which misses, and is no better than guessing one value for all (rev-vdW-DF2 was 4.0 decades off, too high in 8, and misses). About half of those references are our estimates from the dose that saturates a face, whereas the calculation is for its best site. The 12 chances that H₂ or CH₄ reacts at a collision with a metal were 1.6 decades off, too high in 12, which passes (rev-vdW-DF2 was 1.0 decades off, too high in 10, and passes). The 43 full layers' densities were 27% off, which misses. On metals the outcome was right for 42 of 43 molecules that react on heating, and 18 of 27 that leave whole, which misses. Another 5 of its slowest cases hadn't ended. No rate was checked for a precursor of Mo, Ru or Hf, on a native oxide, or for any precursor on a layer. The SiOCH slab may not be in its lowest form. ", "definitions": "Energies are electronic ones, in eV, with no zero-point term. A binding energy, a top and a reaction energy count from the surface and the molecule apart, and are negative where they lie lower. A reaction's top is its highest saddle, or what stands in for one, and its products may lie higher still. Its barrier is that top above the whole molecule's bound state, as it's given. No barrier was searched between that state and the gas or a path's start, so the desorption barrier is taken as the binding's size. A reaction's values are those of the site where its path was followed, and its product may lie lower at another. A table of the fastest reaction's rates takes each method's own fastest at each temperature. But on a layer each reaction's way in from the gas was followed too, and gives the top where it's the harder step. A layer's loss counts from the intact layer, with any co-reactant apart. It's that of one of the better-held molecules, so a weaker one may go sooner, and the last ones later. A method that has no value for it is given r²SCAN+rVV10's in the fates. Those and the uptakes are a freshly dosed layer's, before any co-reactant. A star marks what is bound to the surface, and ·H a molecule or ligand that has taken up a hydrogen.", "rates": {"about": "Rates are by transition-state theory, from each named method's energies on r²SCAN+rVV10's structures, with a value for each temperature. The spread is the range of the methods' logarithms. rev-vdW-DF2 and optB88-vdW are close kin, so their agreement shows little. Gases are ideal, with their translation, rigid rotation, symmetry number and spin. Calculated vibrations are r²SCAN+rVV10's harmonic ones, of the whole molecule and of the surface's light atoms that it engages. A small imaginary one counts as real, and any under 50 cm⁻¹ is raised to that. Estimated vibrations come from a rule of ours, which turns a gas's rigid motions into soft vibrations and is fitted to calculated ones, so their prefactors are only typical ones. On 919 calculated states, most of them outside that fit, it misses the free energy's thermal part by 12% on average (about 13-fold in a rate at 280 °C), and by far more with bulky ligands, so it's shifted to match a like calculated state where there is one. For a bulky precursor that is bonded or reacting on an insulator's layer, that shift instead comes from fits of ours to how tightly its structure is held, made on about 4,000 calculated states. With each face left out in turn, they miss those states' thermal part by 5% on average (about threefold in a rate at 250 °C). They're less sure in the most crowded states, and at a top that is no saddle. On a conductor's layer the same fits are used, and are less sure, since they were made on insulators. They're corrected there by half of their mean miss on the clean face, for that precursor or else for others. Every site is taken to cover 0.2 nm², to match the calculated one, to ignore its neighbours and to trap each molecule that strikes it while it's empty. Desorption follows from that by detailed balance. “At once” marks a constant over kT/h, about 10¹³ s⁻¹, where this theory fails and no spread is given. A reaction's rate is how fast an unreacted site is converted for good, if that were its only reaction. A product can fall back until its by-product leaves, or until a further step uses it up, which is assumed to take a second. Only the time that a site spends unreacted is counted, so a rate can exceed that step's. A layer's group that leaves as a molecule counts as lost only once it's in the gas. An H atom that splits off an arriving molecule on a metal is assumed not to return. The rate includes the wait for a molecule, so it can't exceed the collisions, and methods that all reach that limit may still differ on the barrier. Tunnelling, other conformers and a weakly bound molecule's free gliding are left out, so the spread isn't the whole error. These are single steps on an ideal face, and not rates of growth.", "celsius": [150, 250, 350], "pressures_Pa": {"precursor": 10, "inhibitor": 100}}, "surfaces": {"Cu(111)": {"is": "bare Cu(111)", "work_function_eV": {"r²SCAN+rVV10": 4.93}}, "SiOCH": {"is": "methylated amorphous SiO₂ (a model of SiOCH), with 2.8 Si–CH₃ and 1.4 OH per nm²", "note": "This is one patch of 1.5 nm² of one glass, whose sites differ from each other and from other patches'. It has strained small rings, and hollows about 5 Å deep. Its methyls are all on top, where a real low-k film also has them inside, and often pores.", "slab's_band_edges_from_the_vacuum_eV": {"r²SCAN+rVV10": {"highest_filled": -7.73, "lowest_empty": -1.43}, "HSE06-D3(BJ)": {"highest_filled": -8.57, "lowest_empty": -1.24}}}}, "precursor_on_the_clean_surfaces": {"Cu(111)": {"cell": "0.88 nm², 64 atoms before the gas, 4×4 k-points and 510 eV", "whole_molecule": {"held_by": "no bond or hydrogen bond, going by distances", "shortest_distances_Å": {"its H to the face's Cu": 2.29}, "bader_charge_of_the_bound_molecule_e": -0.06, "binding_energy_eV": {"r²SCAN+rVV10": -1.11, "rev-vdW-DF2": -0.88, "optB88-vdW": -1.16, "spread": "0.28 eV (25%)"}, "vibrations": "calculated", "desorption": {"log10_prefactor_per_second_at_250_C": 16.8, "log10_rate_constant_per_second": {"r²SCAN+rVV10": [4.1, 6.6, 8.2], "rev-vdW-DF2": [6.8, 8.8, 10.0], "optB88-vdW": [3.6, 6.1, 7.8], "spread": [3.2, 2.7, 2.2]}}}, "fastest_reaction_by_r²SCAN+rVV10_at_250_C": {"equation": "Ru(EtCp)₂ → C₁₄H₁₇Ru* + H*, by C–H scission", "doubts": ["Some of these results are doubtful; see the notes after them."], "sort": "scission of one of its C–H bonds", "lengths_at_its_top_Å": {"C–H, parting": 1.61}, "bader_charge_of_the_gas's_atoms_at_its_end_e": -0.65, "reaction_energy_eV": {"r²SCAN+rVV10": -1.02, "rev-vdW-DF2": -0.47, "optB88-vdW": -0.62, "spread": "0.55 eV (54%)"}, "vibrations": "calculated and estimated", "log10_prefactor_per_second_at_250_C": 12.4, "notes_on_the_results": {"doubts": ["By r²SCAN+rVV10 at 250 °C its H could return within a second, so its rate holds only if that H is carried off.", "On its path the molecule comes near its periodic image, so the values include that contact."]}}, "other_reactions": [{"equation": "Ru(EtCp)₂ → Ru(EtCp)* + EtCp*", "doubts": ["Its top is the highest structure on the lowest way through all that DFT's search calculated, and may be no true saddle.", "Some of these results are doubtful; see the notes after them."], "r²SCAN+rVV10": {"reaction_energy_eV": -0.8}, "notes_on_the_results": {"doubts": ["At 250 °C its product mostly falls back.", "On its path the molecule comes near its periodic image, so the values include that contact."]}}]}, "SiOCH": {"cell": "1.45 nm², 109 atoms before the gas, 1×1 k-points and 540 eV", "whole_molecule": {"held_by": "no bond or hydrogen bond, going by distances", "shortest_distances_Å": {"its C to the face's H": 2.1}, "bader_charge_of_the_bound_molecule_e": 0.03, "binding_energy_eV": {"r²SCAN+rVV10": -0.84, "rev-vdW-DF2": -0.77, "optB88-vdW": -1.1, "HSE06-D3(BJ)": -0.97, "ωB97M-V": -0.9, "spread": "0.33 eV (39%)"}, "vibrations": "calculated", "desorption": {"log10_prefactor_per_second_at_250_C": 17.3, "log10_rate_constant_per_second": {"r²SCAN+rVV10": [8.6, 10.3, 11.4], "rev-vdW-DF2": [9.3, 10.9, 11.9], "optB88-vdW": [5.5, 7.8, 9.3], "HSE06-D3(BJ)": [7.0, 9.0, 10.3], "ωB97M-V": [7.8, 9.6, 10.8], "spread": [3.8, 3.1, 2.6]}}}, "fastest_reaction_by_r²SCAN+rVV10_at_250_C": {"equation": "O–H* + Ru(EtCp)₂ → O–Ru(EtCp)* + EtCpH", "doubts": ["Some of these results are doubtful; see the notes after them."], "sort": "exchange of its EtCp with the face's O–H", "lengths_at_its_top_Å": {"O–H, parting": 1.24, "H–C, forming": 1.35, "Ru–O, forming": 2.17}, "reaction_energy_with_the_by_product_in_the_gas_eV": {"r²SCAN+rVV10": 1.98, "rev-vdW-DF2": 1.89, "optB88-vdW": 1.57, "HSE06-D3(BJ)": 1.96, "ωB97M-V": 2.02, "spread": "0.45 eV (23%)"}, "desorption_barrier_of_the_by_product_eV": {"r²SCAN+rVV10": 1.73, "rev-vdW-DF2": 1.62, "optB88-vdW": 1.71, "HSE06-D3(BJ)": 1.57, "ωB97M-V": 1.57, "spread": "0.16 eV (9%)"}, "vibrations": "calculated", "log10_prefactor_per_second_at_250_C": 12.2, "notes_on_the_results": {"doubts": ["A stretch of its way has no located saddle, and a higher one may lie there."]}}}}, "inhibitor_on_the_clean_surfaces": {"Cu(111)": {"cell": "0.88 nm², 64 atoms before the gas, 4×4 k-points and 570 eV", "whole_molecule": {"held_by": "1 bond between its S and the face's Cu", "shortest_distances_Å": {"its S to the face's Cu": 2.34}, "bader_charge_of_the_bound_molecule_e": 0.04, "binding_energy_eV": {"r²SCAN+rVV10": -0.97, "rev-vdW-DF2": -0.74, "optB88-vdW": -0.83, "spread": "0.23 eV (24%)"}, "vibrations": "calculated", "desorption": {"log10_prefactor_per_second_at_250_C": 17.5, "log10_rate_constant_per_second": {"r²SCAN+rVV10": [7.0, 9.0, 10.4], "rev-vdW-DF2": [9.7, 11.2, 12.2], "optB88-vdW": [8.7, 10.4, 11.5], "spread": [2.7, 2.2, 1.8]}}}, "fastest_reaction_by_r²SCAN+rVV10_at_250_C": {"equation": "CF₃C₂H₄SH → C₃H₄F₃S* + H*, by S–H scission", "doubts": ["Some of these results are doubtful; see the notes after them."], "sort": "scission of its S–H bond", "lengths_at_its_top_Å": {"S–H, parting": 1.67}, "bader_charge_of_the_gas's_atoms_at_its_end_e": -0.71, "reaction_energy_eV": {"r²SCAN+rVV10": -1.78, "rev-vdW-DF2": -1.31, "optB88-vdW": -1.33, "spread": "0.47 eV (26%)"}, "vibrations": "calculated", "log10_prefactor_per_second_at_250_C": 13.0, "notes_on_the_results": {"doubts": ["By r²SCAN+rVV10 at 250 °C its H could return within a second, so its rate holds only if that H is carried off.", "Its reaction energy is that of a lower form of the product, to which no way was calculated."]}}, "other_reactions": [{"equation": "CF₃C₂H₄SH → C₃H₄F₃S* + H*, by C–H scission", "doubts": ["Some of these results are doubtful; see the notes after them."], "r²SCAN+rVV10": {"reaction_energy_eV": -0.48}, "notes_on_the_results": {"doubts": ["Its reaction energy is that of a lower form of the product, to which no way was calculated."]}}]}, "SiOCH": {"cell": "1.45 nm², 109 atoms before the gas, 1×1 k-points and 570 eV", "whole_molecule": {"held_by": "1 hydrogen bond between its S and the face's H", "shortest_distances_Å": {"its S to the face's H": 2.28}, "bader_charge_of_the_bound_molecule_e": 0.02, "binding_energy_eV": {"r²SCAN+rVV10": -0.74, "rev-vdW-DF2": -0.65, "optB88-vdW": -0.91, "HSE06-D3(BJ)": -0.74, "ωB97M-V": -0.74, "spread": "0.26 eV (35%)"}, "vibrations": "calculated", "desorption": {"log10_prefactor_per_second_at_250_C": 17.3, "log10_rate_constant_per_second": {"r²SCAN+rVV10": [9.9, 11.3, 12.3], "rev-vdW-DF2": [10.9, 12.1, 13.0], "optB88-vdW": [7.9, 9.7, 10.9], "HSE06-D3(BJ)": [9.9, 11.3, 12.3], "ωB97M-V": [9.8, 11.3, 12.2], "spread": [3.0, 2.4, 2.1]}}}, "fastest_reaction_by_r²SCAN+rVV10_at_250_C": {"equation": "OH* + CF₃C₂H₄SH → C₃H₄F₃S* + H₂O", "sort": "condensation of its S–H with the face's O–H group", "lengths_at_its_top_Å": {"S–H, parting": 1.77, "Si–O, parting": 1.79, "H–O, forming": 1.11, "Si–S, forming": 2.45}, "reaction_energy_with_the_by_product_in_the_gas_eV": {"r²SCAN+rVV10": 0.43, "rev-vdW-DF2": 0.41, "optB88-vdW": 0.32, "HSE06-D3(BJ)": 0.32, "ωB97M-V": 0.41, "spread": "0.11 eV (26%)"}, "the_same_with_the_product_settled_to_a_lower_form_which_the_rates_do_not_use_eV": {"r²SCAN+rVV10": 0.3, "rev-vdW-DF2": 0.28, "optB88-vdW": 0.14, "HSE06-D3(BJ)": 0.18, "ωB97M-V": 0.27, "spread": "0.16 eV (53%)"}, "desorption_barrier_of_the_by_product_eV": {"r²SCAN+rVV10": 0.37, "rev-vdW-DF2": 0.33, "optB88-vdW": 0.39, "HSE06-D3(BJ)": 0.33, "ωB97M-V": 0.34, "spread": "0.06 eV (16%)"}, "vibrations": "calculated", "log10_prefactor_per_second_at_250_C": 11.7}, "other_reactions": [{"equation": "CF₃C₂H₄SH → C₃H₄F₃S* + H*, by S–H scission, opening one of the face's Si–O bonds", "r²SCAN+rVV10": {"reaction_energy_eV": 0.21}, "notes_on_the_results": {"doubts": ["At 250 °C its product mostly falls back."]}}]}}, "inhibitor_layers": {"Cu(111)": {"form": "a layer of C₃H₄SF₃ from CF₃C₂H₄SH, held by S–Cu bonds (CF₃C₂H₄SH → C₃H₄SF₃* + ½ H₂)", "molecules_in_the_cell": 9, "molecules_per_nm2": 6.1, "height_Å": 6.8, "bonds_to_the_face": {"S–Cu": {"for_each_molecule": 3.0, "mean_Å": 2.3}}, "share_of_the_face_hidden_from_above": 1.0, "widest_opening_from_above_Å": 0.0, "widest_opening_with_one_missing_Å": 2.7, "energy_of_adding_the_first_eV": {"r²SCAN+rVV10": -1.41, "rev-vdW-DF2": -1.08, "optB88-vdW": -1.13, "spread": "0.33 eV (23%)"}, "loss_by_heat": {"equation": "C₃H₄F₃S* → C₃H₄F₃* + S*", "doubts": ["Some of these results are doubtful; see the notes after them."], "reaction_energy_eV": {"r²SCAN+rVV10": 1.34, "rev-vdW-DF2": 1.24, "optB88-vdW": 1.19, "spread": "0.15 eV (11%)"}, "vibrations": "calculated and estimated", "log10_rate_of_crossing_its_top_per_molecule_per_second": {"r²SCAN+rVV10": [-4.9, -1.5, 0.8], "rev-vdW-DF2": [-3.5, -0.4, 1.8], "optB88-vdW": [-3.2, -0.1, 2.0], "spread": [1.7, 1.4, 1.2]}, "notes_on_the_results": {"doubts": ["By r²SCAN+rVV10 at 250 °C its product mostly falls back, so its rate of crossing is an upper limit on its decomposing by this path.", "In C₃H₄F₃S* → C₃H₄F₃* + S* nothing was followed to the gas. Its products lie where the path ended, which may be far above their lowest places. So the molecule may decompose nearly as fast as it crosses that top."]}}}, "SiOCH": {"no_layer": "No layer was built, since by r²SCAN+rVV10 the whole molecule leaves within a second even at 100 °C, and no reaction that was found would leave a lasting product within an hour at 1 kPa and up to 400 °C."}}, "precursor_on_a_full_layer": {"Cu(111)": {"note": "These take the layer as given, though r²SCAN+rVV10 doesn't show it to stay at 350 °C.", "cell": "1.48 nm², with 207 atoms in the slab and its layer, 2×2 k-points and a cutoff of 570 eV", "whole_molecule": {"held_by": "no bond or hydrogen bond, going by distances", "shortest_distances_Å": {"its H to an inhibitor's F": 2.55}, "height_of_its_Ru_above_the_undisturbed_layer's_highest_heavy_atom_Å": 3.4, "bader_charge_of_the_bound_molecule_e": 0.19, "binding_energy_eV": {"r²SCAN+rVV10": -0.55, "rev-vdW-DF2": -0.5, "optB88-vdW": -0.76, "spread": "0.26 eV (47%)"}, "vibrations": "estimated", "desorption": {"log10_rate_constant_per_second": {"r²SCAN+rVV10": ["at once", "at once", "at once"], "rev-vdW-DF2": ["at once", "at once", "at once"], "optB88-vdW": [10.5, 12.0, 13.0]}}}}}, "precursor_on_a_layer_with_one_molecule_missing": {"Cu(111)": {"note": "These take the layer as given, though r²SCAN+rVV10 doesn't show it to stay at 350 °C.", "cell": "1.48 nm², with 196 atoms in the slab and its layer, 2×2 k-points and a cutoff of 570 eV", "whole_molecule": {"held_by": "no bond or hydrogen bond, going by distances", "shortest_distances_Å": {"its H to an inhibitor's F": 2.43}, "height_of_its_Ru_above_the_undisturbed_layer's_highest_heavy_atom_Å": 2.2, "bader_charge_of_the_bound_molecule_e": 0.17, "binding_energy_eV": {"r²SCAN+rVV10": -0.68, "rev-vdW-DF2": -0.57, "optB88-vdW": -0.91, "spread": "0.34 eV (50%)"}, "vibrations": "estimated", "desorption": {"log10_prefactor_per_second_at_250_C": 18.2, "log10_rate_constant_per_second": {"r²SCAN+rVV10": [11.5, 12.8, "at once"], "rev-vdW-DF2": [12.8, "at once", "at once"], "optB88-vdW": [8.7, 10.6, 11.8], "spread": [4.1, null, null]}}}, "fastest_reaction_by_r²SCAN+rVV10_at_250_C": {"equation": "Ru(EtCp)₂ → C₁₄H₁₇Ru* + H*, by C–H scission", "doubts": ["Some of these results are doubtful; see the notes after them."], "sort": "scission of one of its C–H bonds", "lengths_at_its_top_Å": {"C–H, parting": 1.99}, "reaction_energy_eV": {"r²SCAN+rVV10": 1.82, "rev-vdW-DF2": 2.15, "optB88-vdW": 1.65, "spread": "0.50 eV (27%)"}, "vibrations": "estimated", "log10_prefactor_per_second_at_250_C": 12.8, "notes_on_the_results": {"doubts": ["By r²SCAN+rVV10 at 250 °C its H could return within a second, so its rate holds only if that H is carried off.", "Its saddle wasn't followed down to the reactants and the products.", "The search met a form of the layer that lies 0.17 eV below the one that it was given, and its energies count from that."]}}, "notes_on_the_results": {"doubts": ["The search met a form of the layer that lies 0.17 eV below the one that it was given, and its energies count from that."]}}}, "comparison": {"about": "These are calculated steps on ideal slabs, and no forecast of whether or where a film grows, even where the methods agree. A rule that we built on such steps called 22 of 50 published cases of selective deposition rightly (44%), where always saying “no selectivity” gets 25. What follows comes from the same states as the rates above. The precursor's uptake is how often an empty site gains it for at least a second. Where the bound molecule stays that long, every collision is assumed to count, less any that a calculated saddle before that state turns back. Otherwise it's the collisions times the chance of its likeliest reaction that leaves its central atom there. It has a range where a product can fall back or carry that atom off, or where the whole molecule, if it ignored its neighbours, would fill most sites but leaves within a second, as the further step that uses that state up takes a second or no time. Where r²SCAN+rVV10 has a by-product leave within that second, its calculated exit is the further step, and gives no range. By our own criterion the inhibitor stays where a lone molecule takes the layer's form within 100 s at 100 Pa, and then can't return to the gas within a second. A form that loses an H to a metal, or an acidic one to a bare metallic nitride's N or a metal's adsorbed O (whose hop to the metal is assumed), stays instead unless it's over 0.2 eV uphill in free energy, with that H adsorbed or gone as H₂ at 0.1 Pa, and always where we lack the H's energy. The layer is then taken to be complete, unless heat removes one of its molecules, or takes one over the top of a scission on a metal (other than a β hydrogen's), within a second, which may only thin it, and the precursor then has no rate. Nor has it where a form that wouldn't last crosses such a top, or loses one of two fragments other than H, sooner than it returns to the gas. Otherwise, where no form stays the surface is taken to be clean, though a few molecules may still break there, and where only another form does, whose layer wasn't calculated, the precursor has no rate. A layer is full by our own cut-off on what a further molecule gains, and a missing molecule's site is as it was before the inhibitor came. Further bonds, cross-links and reactions of a molecule's leftover ligands are left out, and only a few sorts of loss were searched. A form that has given off a by-product is assumed not to return, though on a hydroxylated oxide it might, by taking a neighbouring OH's proton.", "the_inhibitor's_fate": {"Cu(111)": {"r²SCAN+rVV10": ["stays", "stays", "may decompose"], "rev-vdW-DF2": ["stays unless it decomposes", "stays unless it decomposes", "thins or decomposes"], "optB88-vdW": ["stays", "stays unless it decomposes", "thins or decomposes"]}, "SiOCH": {"r²SCAN+rVV10": ["reacts too slowly to stay", "reacts too slowly to stay", "reacts too slowly to stay"], "rev-vdW-DF2": ["reacts too slowly to stay", "reacts too slowly to stay", "reacts too slowly to stay"], "optB88-vdW": ["reacts too slowly to stay", "reacts too slowly to stay", "reacts too slowly to stay"], "HSE06-D3(BJ)": ["reacts too slowly to stay", "reacts too slowly to stay", "reacts too slowly to stay"], "ωB97M-V": ["reacts too slowly to stay", "reacts too slowly to stay", "reacts too slowly to stay"]}}, "log10_of_the_precursor's_uptake_on_Cu(111)_over_that_on_SiOCH": {"without the inhibitor": {"r²SCAN+rVV10": ["16.4 to 22.8", 15.8, 12.6], "rev-vdW-DF2": ["12.1 to 15.0", 11.2, 8.9], "optB88-vdW": ["9.4 to 18.1", 9.8, 7.6], "spread": [7.8, 6.0, 5.0]}}, "at_250_C": {"the inhibitor": "By r²SCAN+rVV10, on Cu(111) the inhibitor stays, and on SiOCH it reacts too slowly to stay. On Cu(111) the layer's form lasts only if the H that it loses is carried off. On Cu(111) heat breaks up a better-held molecule of the layer in very roughly 10^1 s (C₃H₄F₃S* → C₃H₄F₃* + S*, +1.3 eV), though its fragments lie so high, where its path ended, that they would nearly always rejoin. What that leaves can differ from the calculated gap. On Cu(111) no rate is given for the layer's loss by H₂.", "without the inhibitor": "By r²SCAN+rVV10, on Cu(111) the precursor is taken up by reacting (Ru(EtCp)₂ → C₁₄H₁₇Ru* + H*, by C–H scission), at about 10^1 s⁻¹. On Cu(111) that holds only if the H that it loses doesn't return. On SiOCH the precursor is taken up by reacting (O–H* + Ru(EtCp)₂ → O–Ru(EtCp)* + EtCpH), at under 10^-10 s⁻¹. On SiOCH part of that reaction's way has no calculated top, so the rate may be too high. Its calculated uptake is at least tenfold faster on Cu(111) by all 3 methods."}}, "run_times": {"about": "Measured hours of all the calculations that this pair draws on, most of which other records share. A card is a GPU.", "programs": ["dft", "dft", "PET-MAD-S 1.6.0", "dft-python", "simple-dftd3 1.7"], "r²SCAN+rVV10": {"core_hours": 2037.47, "card_hours": 0.04}, "rev-vdW-DF2": {"core_hours": 269.51}, "optB88-vdW": {"core_hours": 223.63}, "HSE06-D3(BJ)": {"core_hours": 15.58, "card_hours": 0.03}, "ωB97M-V": {"core_hours": 23.59, "card_hours": 0.09}, "searches, and other runs": {"core_hours": 640.19, "card_hours": 0.23}}}